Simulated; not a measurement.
{"formula": "ScOs2", "space_group": "P6_3/mmc", "property": "relaxed structure and ground state", "method": {"name": "r²SCAN+D4", "program": "dft", "in_general": "The crystal is relaxed with density functional theory in a plane-wave PAW code, using r²SCAN+D4, with spin. That is r²SCAN, a meta-GGA functional, with the D4 correction for dispersion forces. DFT starts from a learned potential's guess (PET-MAD or PET-OMat) where that lies near the starting structure, and from the starting structure too where the guess goes far. A few collinear magnetic orders are tried wherever a moment survives, and the relaxation keeps the starting symmetry unless such an order lowers it. All this is at 0 K, for perfectly ordered crystals, without zero-point energy, spin–orbit coupling or a Hubbard U. D4 adds an attraction between pairs of atoms, whose strength goes by their elements, their numbers of neighbours and their estimated charges, and a term for triples. For many elements the pairs' strength can change abruptly with the number of neighbours, which put steps of up to 40 meV per atom in the energies of their measured crystals as we scaled the cells. Such steps turned up with Be, Na, Mg, K, Ca, Cr, Mn, Fe, Co, Ni, Rb, Sr, Tc, Ru, Pd, In, Sn, Cs, Ba, Eu, Re, Os, Tl and Pb, though seldom with some of them. Smaller ones, of up to about 7 meV per atom, also turned up with some of the other elements, most often Mo and W."}, "notes": ["The dispersion term of r²SCAN+D4 can change abruptly with an atom's number of neighbours. As we scaled measured crystals' cells, this put steps of up to 13 meV per atom in the energies of some with Os. We didn't check this crystal or its elements' references for such a step. One could make its cell and energy wrong."], "values": {"volume_Å3_per_atom": 16.42, "density_g_per_cm3": 14.34, "formation_energy_eV_per_atom": -0.421, "band_gap_eV": 0.0, "magnetic_order": "none"}, "structure": {"cell": {"a": 5.175, "c": 8.493}, "sites": [["Sc", "4f", "1/3", "2/3", 0.0671], ["Os", "2a", 0, 0, 0], ["Os", "6h", 0.8265, 0.653, 0.25]], "relaxed_in": "r²SCAN+D4", "starting_structure": "a calculated one from the Materials Project", "before_relaxation": {"space_group": "P6_3/mmc", "cell": {"a": 5.177, "c": 8.597}, "sites": [["Sc", "4f", "1/3", "2/3", 0.067], ["Os", "2a", 0, 0, 0], ["Os", "6h", 0.8272, 0.6544, 0.25]]}}, "notes_on_the_results": {"notes": ["Relaxed ScOs₂: space group P6_3/mmc, 12 atoms in the primitive cell, 16.42 Å³ per atom, 14.34 g/cm³", "Neighbours: Sc has 12 Os (6 at 3.02, 3 at 3.04 and 3 at 3.05 Å) and 4 Sc (1 at 3.11 and 3 at 3.20 Å). Os1 has 6 Os at 2.63 Å and 6 Sc at 3.04 Å [icosahedron]. Os2 has 6 Os (2 at 2.48, 2 at 2.63 and 2 at 2.69 Å) and 6 Sc (4 at 3.02 and 2 at 3.05 Å) [icosahedron].", "Formation energy: −0.421 eV per atom, from hcp Sc (space group P6_3/mmc, ferromagnetic in r²SCAN+D4, unlike the real metal; the moments lower it by about 40 meV per atom) and hcp Os (space group P6_3/mmc).", "Magnetism: no moments. No lower state came from starting with parallel or opposed spins.", "Band gap (r²SCAN+D4): none, so it is a metal. The density of states at the Fermi level, averaged over about 0.1 eV, is 0.87 per eV per atom."]}, "run_times": {"this_calculation": ["r²SCAN+D4 single point, 14 runs (12 atoms): from 6 s (192 k-points, light settings) to 31 s (196 k-points, spin-polarised, light settings) on 4 vCPUs (AMD EPYC), summing to 3.9 min.", "r²SCAN+D4 single point, 4 runs (spin-polarised, light settings): from 9 s to 61 s (both of those: 12 atoms, 196 k-points) on 16 vCPUs, summing to 1.7 min.", "r²SCAN+D4 relaxation, 2 runs (12 atoms): 7 s (245 k-points, 6 steps) and 16 s (600 k-points, 4 steps) on 16 vCPUs.", "r²SCAN+D4 single point with band energies (12 atoms, 320 k-points, bands at 125 k-points): 39 s on 16 vCPUs (Intel Xeon).", "Together these used 59 vCPU-minutes."]}}